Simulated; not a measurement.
{"formula": "ScPaSe4", "space_group": "C2/m", "property": "effective masses", "method": {"name": "r²SCAN+rVV10 without spin–orbit coupling or phonons, as the bare bands' conductivity masses, averaged over each edge's carriers at 300 K", "program": "The DFT code and BoltzTraP2 26.3.1"}, "notes": ["The layers lie in the bc plane.", "A carrier's mass is the harmonic mean over directions.", "The distance to the next band is the least at one k-point, among the states within 0.1 eV of the edge.", "Values are capped at 50 mₑ. A heavier mass is only rough, and the interpolation's noise can make it far too light.", "In reality an actinide's 5f bands are much changed by spin–orbit coupling and by correlation, which are left out, so the figures for any edge that is made of them are only a rough guide.", "Coordinates of k are in the reciprocal axes of the conventional cell.", "The remaining notes are on the crystal's structure and ground state.", "Few compounds of Pa have been made, so a missing competing phase is likelier than usual.", "The gap in r²SCAN+rVV10 is typically 20 to 30% too narrow, by our tests.", "With spin–orbit coupling a gap in r²SCAN+rVV10 is usually too narrow, so it needn't be nearer the real one than the gap without."], "caution": "Some of these results are doubtful; see the notes after them.", "values": {"electron_mass_mₑ": 5.2, "electron_masses_by_direction_mₑ": {"along b": 2.5, "at 2° from c": 6.5, "at 2° from the normal to the bc plane": "over 50"}, "electron_mass_within_layers_mₑ": 3.6, "electron_density_of_states_mass_mₑ": 8.0, "effective_density_of_conduction_states_at_300_K_per_cm3": 5.6e+20, "conduction_bottom_at": "zone-boundary point k = (0, 0, 0.5)", "distance_to_the_next_conduction_band_eV": 0.05, "hole_mass_mₑ": 0.75, "hole_masses_by_direction_mₑ": {"at 10° from the normal to the ab plane": 0.42, "along b": 0.75, "at 10° from a": 3.5}, "hole_mass_within_layers_mₑ": 0.69, "hole_density_of_states_mass_mₑ": 1.1, "effective_density_of_valence_states_at_300_K_per_cm3": 2.7e+19, "valence_top_at": "zone-boundary point k = (1, 0, −0.5)", "distance_to_the_next_valence_band_eV": 0.69}, "structure": {"cell": {"a": 14.081, "b": 4.045, "c": 6.788, "beta": 119.09}, "sites": [["Sc", "2a", 0, 0, 0], ["Pa", "2d", 0, 0.5, 0.5], ["Se", "4i", 0.1251, 0, 0.7967], ["Se", "4i", 0.38, 0, 0.7167]], "relaxed_in": "r²SCAN+rVV10", "starting_structure": "a calculated one from the Alexandria database"}, "ground_state": {"method": "r²SCAN+rVV10", "program": "dft", "energy_above_hull_meV_per_atom": 22, "magnetic_order": "none"}, "notes_on_the_results": {"notes": ["Electrons, whose edge lies at the zone-boundary point k = (0, 0, 0.5): 2.45 mₑ along b, 6.49 at 2° from c and 84 at 2° from the normal to the bc plane, with a harmonic mean of 5.23. Within the layers the mass runs from 2.45 mₑ along b to 6.50 along c, with a harmonic mean of 3.56. Their density-of-states mass, with all bands and valleys, is 7.96 mₑ. At the edge's own wavevector, the next band lies 0.27 eV higher. Among the states within 0.1 eV of the edge, that vertical distance falls to about 0.05 eV.", "HSE06 puts the conduction bottom at zone-boundary point k = (1, 0, −0.5), so the electrons' masses may differ from these."], "on_the_method": {"known_error": "We have no test on bands as narrow as its electrons', whose masses depend strongly on the functional, and whose real carriers often hop as small polarons."}}, "run_times": {"this_property": ["r²SCAN+rVV10 single point with band energies (6 atoms, 60 k-points, bands at 85 k-points): 22 s on 4 vCPUs (Intel Xeon).", "r²SCAN+rVV10 single point with band energies, 4 runs (6 atoms, 60 k-points): from 6 s to 10 s (both of those: bands at 320 k-points) on 16 vCPUs (Intel Xeon), summing to 32 s.", "BoltzTraP2, band interpolation and Boltzmann transport (6 atoms, 6 bands, 586 irreducible k-points): 7 s on 4 vCPUs (AMD EPYC).", "Together these used 10 vCPU-minutes."]}}